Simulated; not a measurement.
{"formula": "Ca2RhPtP2", "space_group": "Pmc2_1", "property": "electric field gradients and quadrupole couplings", "method": {"name": "r²SCAN", "program": "dft", "known_error": "In our tests on 74 crystals, 83 quadrupole couplings of various elements lay typically 10% from the measured ones, and within 25% four times in five, though small ones can be far off."}, "notes": ["The gradients are for atoms at rest. Vzz is the tensor's principal value of largest size. A coupling is the size of eQVzz/h, for the isotope's tabulated quadrupole moment Q (Stone, IAEA, INDC(NDS)-0833, 2021). A site's number counts its element's sites in the structure's order.", "Spin–orbit coupling is left out, which can move the gradients at and beside Pt. In our tests it moved some heavy elements' by next to nothing, and Bi's in Bi₂Se₃ by over half."], "caution": "Some of these results are doubtful; see the notes after them.", "values": {"sites": {"Ca1": {"Vzz_1e21_V_per_m2": -2.61, "asymmetry": 0.11, "Vzz_axis": "along a", "isotope": "43Ca", "quadrupole_coupling_size_MHz": 2.57, "highest_NQR_line_MHz": 0.551}, "Ca2": {"Vzz_1e21_V_per_m2": 1.22, "asymmetry": 0.5, "Vzz_axis": "at 72° to its shortest bond (to P)", "isotope": "43Ca", "quadrupole_coupling_size_MHz": 1.2, "highest_NQR_line_MHz": 0.251}, "Rh": {"Vzz_1e21_V_per_m2": 7.37, "asymmetry": 0.96}, "Pt": {"Vzz_1e21_V_per_m2": null}, "P1": {"Vzz_1e21_V_per_m2": 1.39, "asymmetry": 0.41}, "P2": {"Vzz_1e21_V_per_m2": -1.76, "asymmetry": 0.02}}}, "structure": {"cell": {"a": 4.313, "b": 8.272, "c": 6.553}, "sites": [["Ca", "2a", 0, 0.0894, 0], ["Ca", "2a", 0, 0.3676, 0.4472], ["Rh", "2b", 0.5, 0.1551, 0.6886], ["Pt", "2b", 0.5, 0.3375, 0.0842], ["P", "2b", 0.5, 0.1177, 0.3262], ["P", "2b", 0.5, 0.418, 0.7522]], "relaxed_in": "r²SCAN", "starting_structure": "a calculated one, made by putting other elements into a structure from the Materials Project or the Crystallography Open Database and relaxing it with the learned potential PET-OMat"}, "ground_state": {"method": "r²SCAN", "program": "dft", "energy_above_hull_meV_per_atom": 39, "magnetic_order": "none"}, "notes_on_the_results": {"notes": ["In 10²¹ V/m², Vzz comes out as +31.5 (asymmetry 0.50) at Pt. That isn't given as a value, since it's what is left of large parts that cancel, on which our codes have disagreed.", "At Rh, P1 and P2, a coarser mesh of k-points may change the gradient by up to a quarter, or by 0.04 × 10²¹ V/m² where it is small.", "Where the asymmetry is near 1, Vzz's sign and axis say little."]}, "run_times": {"this_property": ["r²SCAN single point with electric field gradients (12 atoms, 840 k-points): 24 s on 16 vCPUs (AMD EPYC).", "r²SCAN single point with electric field gradients (12 atoms, 360 k-points): 42 s on 4 vCPUs (AMD EPYC).", "Together these used 9.2 vCPU-minutes."]}}